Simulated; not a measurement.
{"formula": "Rh3Pt2B2", "space_group": "C2/m", "property": "magnetic ground state among collinear orders", "method": {"name": "r²SCAN", "program": "dft", "known_error": "On metals with no moment on V to Ni or in an f shell in our tests, it told rightly whether a magnet has a net moment or is an antiferromagnet in 4 of 7, gave moments to 7 of 18 that have no magnetic order, and made weak magnets' moments several times too large. Its competing phases and elements may have used any of our builds. Put on one zero, their energies agreed within 0.13 meV per atom in nine of ten, but about one magnetic run in fifty ended in another state."}, "notes": ["The moments are spins alone, and a site's is that within a sphere whose radius is about 0.4 of its atom's shortest bond.", "A label such as Rh1 counts that element's sites, in the structure's order.", "The values with spin–orbit coupling rest on a further run, with no atom moved and the spins started along c. All the others leave it out."], "caution": "Some of these results are doubtful; see the notes after them.", "values": {"magnetic_order": "ferromagnetic", "kind_of_order_is_decided_in_this_method": false, "net_moment_μB_per_formula_unit": 0.47, "magnetisation_T": 0.064, "site_moments_μB": {"Rh1": 0.1, "Rh2": 0.14, "Pt": 0.04}, "spin_polarisation_at_fermi_level_percent": -11, "with_spin_orbit": {"net_spin_moment_μB_per_formula_unit": 0.0}, "without_it_on_the_same_k_points": {"net_spin_moment_μB_per_formula_unit": 0.4}, "list_of_orders": [{"order": "parallel spins", "energy_meV_per_magnetic_atom": 0}, {"order": "no moments", "energy_meV_per_magnetic_atom": 2.2}]}, "structure": {"cell": {"a": 9.04, "b": 2.822, "c": 7.193, "beta": 110.36}, "sites": [["Rh", "2a", 0, 0, 0], ["Rh", "4i", 0.1089, 0, 0.4123], ["Pt", "4i", 0.3261, 0, 0.2094], ["B", "4i", 0.3484, 0, 0.7753]], "relaxed_in": "r²SCAN", "starting_structure": "a calculated one from the Alexandria database"}, "ground_state": {"method": "r²SCAN", "program": "dft", "energy_above_hull_meV_per_atom": 98}, "notes_on_the_results": {"notes": ["By their coarse meshes of k-points, the list's energies can be several meV off.", "The polarisation is averaged over about 0.1 eV, and is negative since it favours the minority spin.", "The magnetic order is undecided, since the lowest states are too close to rank with confidence. One of them has no moments, and the values are for another. DFT often gives a metal weak moments that the real one lacks, so this one's may not be real.", "This is the lowest state found from 14 collinear starts. The list's distances and energies, per Rh, are from rougher runs with fewer k-points, on the structure relaxed from parallel spins. With the two compared states relaxed and with the full k-points, the best other state lies 0.9 meV per Rh higher.", "Its states at the Fermi level have no value with spin–orbit coupling, since the ground state and the further runs with it and without it don't all have the same net moment, which may or may not be the coupling's doing.", "The moments vanish in a run with spin–orbit coupling, so the magnetic order that is given may exist only without it."]}}